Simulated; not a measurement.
{"formula": "La2NbRh3As4", "space_group": "P-4m2", "property": "Bader charges", "method": {"name": "r²SCAN, with Bader's analysis of the density", "program": "our DFT code", "known_error": "In our tests on over 100 crystals, our DFT code's and VASP's mean charges of an element differed by 0.01 e in the median, and by about 0.3 e at most, in perchlorates, where our DFT code's match a calculation with all the electrons."}, "notes": ["Sites are numbered by element in the order of the structure's list, and are given only where an element's atoms differ by 0.05 e or more.", "A Bader charge is not an oxidation state: in a salt it's usually smaller, and in an alloy it also counts how the atoms share the space.", "Our own script averages the atoms' charges, and gives any maximum of the density on a bond between two like atoms of a non-metal or metalloid to those atoms.", "Electrons between the atoms, as in an electride, count as an atom's unless the density has a maximum there.", "The remaining notes are on the crystal's structure and ground state.", "r²SCAN can give a metal moments that are too large, or that the real one lacks, and can choose the wrong order."], "caution": "The crystal's structure or ground state is in some doubt; see the notes after the results.", "structure": {"cell": {"a": 4.362, "c": 10.164}, "sites": [["La", "2g", 0, 0.5, 0.2688], ["Nb", "1a", 0, 0, 0], ["Rh", "1b", 0.5, 0.5, 0], ["Rh", "2g", 0, 0.5, 0.6121], ["As", "1c", 0.5, 0.5, 0.5], ["As", "1d", 0, 0, 0.5], ["As", "2g", 0, 0.5, 0.8614]], "relaxed_in": "r²SCAN", "starting_structure": "a calculated one from the Alexandria database"}, "values": {"mean_charges_e": {"La": 1.57, "Nb": 1.01, "Rh": -0.62, "As": -0.58}, "charges_of_unlike_sites_e": {"Rh1": -0.66, "Rh2": -0.59, "As1": -0.27, "As2": -0.26, "As3": -0.89}, "mean_basin_volumes_Å3": {"La": 21.3, "Nb": 16.6, "Rh": 19.2, "As": 19.2}}, "ground_state": {"method": "r²SCAN", "program": "our DFT code", "energy_above_hull_meV_per_atom": 89, "magnetic_order": "ferromagnetic", "kind_of_order_is_decided_in_this_method": false}, "notes_on_the_results": {"notes": ["The remaining notes are on the crystal's structure and ground state.", "The magnetic order is undecided, since the lowest states are too close to rank with confidence."]}, "run_times": {"this_property": ["Our DFT code, r²SCAN single point with Bader charges (10 atoms, 512 k-points, spin-polarised): 41 s on 16 vCPUs (AMD EPYC)."]}}